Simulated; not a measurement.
{"formula": "BiB3O6", "space_group": "Pca2_1", "property": "point defect", "of": {"defect": "O vacancy", "site": ["O", "4a", 0.2116, 0.3093, 0.5374]}, "method": {"name": "DD-RSH-CAM supercell at one k-point, with the atoms held where r²SCAN left them after a search in PBEsol, and corrected for its size", "program": "VASP 6.6.1, with our DFT code for the band gap and the permittivities, and pydefect 0.10.1 for the correction", "known_error": "Seven anion vacancies' levels were 0.2 eV from measured ones on average."}, "notes": ["The exact exchange is cut off at 7.0 Å, the radius of a sphere of the supercell's volume, but the nearest images lie only 8.9 Å apart. A bond's or an ion's electrons spread over an Å or two, so they partly exchange with their own copies, which lowers the valence band, and can put a level in DD-RSH-CAM too high in the gap by perhaps 0.2 eV.", "The remaining notes are on the crystal's structure and ground state.", "With spin–orbit coupling a gap in r²SCAN is usually too narrow, so it needn't be nearer the real one than the gap without."], "caution": "Some of these results are doubtful; see the notes after them.", "values": {"stable_charges": null, "transition_levels": null}, "structure": {"cell": {"a": 18.464, "b": 4.461, "c": 4.288}, "sites": [["Bi", "4a", 0.1622, 0.1548, 0], ["B", "4a", 0.0016, 0.8245, 0.0808], ["B", "4a", 0.0723, 0.6717, 0.5529], ["B", "4a", 0.2128, 0.634, 0.5298], ["O", "4a", 0.0181, 0.8722, 0.7263], ["O", "4a", 0.0602, 0.3617, 0.628], ["O", "4a", 0.0679, 0.7365, 0.2231], ["O", "4a", 0.1458, 0.7572, 0.6621], ["O", "4a", 0.2116, 0.3093, 0.5374], ["O", "4a", 0.2244, 0.7466, 0.2114]], "relaxed_in": "r²SCAN", "starting_structure": "a calculated one from the Materials Project"}, "ground_state": {"method": "r²SCAN", "program": "our DFT code", "energy_above_hull_meV_per_atom": 0, "magnetic_order": "none"}, "notes_on_the_results": {"notes": ["Charges from +2 to −2 were calculated, in a supercell of 160 atoms whose images lie 8.9 Å apart. There, at one mean-value k-point, away from Γ, VASP relaxed eleven defect structures with PBEsol, and then, with r²SCAN, the best at each charge that the defect held. A relaxation stops, often at its first step in the second functional, once it is predicted to gain under 4 meV more in the first or 8 meV in the second, and that gain is counted. One that runs out of steps may have up to 50 meV left. The size correction (after Kumagai and Oba) uses a static permittivity of 16 to 27 by axis. Of three sites it is on the one that is lowest at a charge of +2, by 0.68 and 1.00 eV in PBEsol. Its other charges were started only there, and on another site its levels may differ. Of the six sites that O has, only three were calculated.", "VASP then ran DD-RSH-CAM on five of the defect's structures and on the perfect cell, with the atoms held. Those are the states that were stable in r²SCAN or might become so, and the hybrid hasn't tested any other charge. The valence-band top is the perfect cell's highest level, moved by r²SCAN's step from its k-point to the true top, and the gap of 6.5 eV is DD-RSH-CAM's by our DFT code. These values leave out spin–orbit coupling, which narrows the ground state's gap by 1.05 eV. DD-RSH-CAM's share of exact exchange falls from 100% at short range to 24% at long range, which is the inverse of the crystal's electronic permittivity, and is half way between at 0.3 Å.", "Its levels in DD-RSH-CAM aren't settled, since the exact exchange reaches too far for a supercell of this shape.", "Counting from the valence-band top, the study from r²SCAN's energies, in HSE06's gap of 5.4 eV, has (+2/0) at 3.54 eV; (0/−1) at 4.74 eV; (−1/−2) at 4.81 eV. That puts (+2/0) 1.83 eV, (0/−1) 0.64 eV and (−1/−2) 0.56 eV below HSE06's conduction-band bottom.", "These further numbers aren't settled. By DD-RSH-CAM's own states, at +2, +1, 0, −1 and −2, (+2/0) lies 2.35 eV below the conduction-band bottom, (0/−1) lies 1.15 eV below the conduction-band bottom and (−1/−2) lies 1.14 eV below the conduction-band bottom.", "The remaining notes are on the crystal's structure and ground state.", "Without spin–orbit coupling, a wide gap in r²SCAN of an oxide of Bi is typically within about 10% of the measured edge of absorption."]}, "run_times": {"this_property": ["Our DFT code, r²SCAN DFPT permittivity and Born charges with their ground state (40 atoms, 30 k-points, further k-points of its own for the field's response): 37 s on 16 vCPUs (AMD EPYC).", "Our DFT code, RPA@r²SCAN dielectric matrix at one q-point with its ground state (40 atoms, 4 k-points, 1,473 empty bands, 150 eV screening cutoff): 1.9 min on 16 vCPUs (Intel Xeon).", "Our DFT code, DD-RSH-CAM single point (40 atoms, 18 k-points): 75 s on 16 vCPUs (Intel Xeon).", "Our DFT code, DD-RSH-CAM's screened stand-in single point with band energies (40 atoms, 18 k-points, bands at 5 k-points): 2.4 min on 16 vCPUs (Intel Xeon).", "Our DFT code, r²SCAN single point (40 atoms, 30 k-points): 19 s on 4 vCPUs (AMD EPYC).", "Our DFT code, HSE06 single point with band energies (40 atoms, 18 k-points, bands at 5 k-points): 3.0 min on 16 vCPUs (AMD EPYC).", "Our DFT code, r²SCAN single point with band energies (40 atoms, 50 k-points, bands at 4 k-points): 15 s on 16 vCPUs (AMD EPYC).", "Our DFT code, r²SCAN DFPT Γ-point phonons, permittivity and Born charges with their ground state (40 atoms, 30 k-points, further k-points of its own for the field's response): 2.3 min on 16 vCPUs (AMD EPYC).", "pydefect, finite-size charge corrections, 18 runs: 2 to 4 s each on 4 vCPUs, summing to 54 s.", "Its runs, timed or not, include those on the perfect crystal, and the semilocal search for the defect's structures."]}}